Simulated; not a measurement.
{"formula": "FeTh2S5", "space_group": "C2/c", "property": "electric field gradients and quadrupole couplings", "method": {"name": "r²SCAN", "program": "dft", "known_error": "In our tests on 74 crystals, none a known magnet or with a U, 83 quadrupole couplings lay typically 10% from the measured ones, but small ones can be far off, and in four salts with nearly degenerate d orbitals Fe's Mössbauer splittings were mostly 1.6 to 3 times too large."}, "notes": ["The gradients are for atoms at rest. Vzz is the tensor's principal value of largest size. A coupling is the size of eQVzz/h, for the isotope's tabulated quadrupole moment Q (Stone, IAEA, INDC(NDS)-0833, 2021). A site's number counts its element's sites in the structure's order.", "Spin–orbit coupling is left out, which can move the gradients at and beside Th. In our tests it moved some heavy elements' by next to nothing, and Bi's in Bi₂Se₃ by over half.", "We haven't compared a gradient at Th with measurement, so the known error doesn't cover it.", "The gradients are those of the magnetic state, whose order, uneven filling of the orbitals or slight distortion can give a site a gradient or an asymmetry that the structure's symmetry forbids. Where it makes a site's atoms differ, the largest is given. An NQR line leaves out the hyperfine field of that order, which would split it.", "The remaining notes are on the crystal's structure and ground state.", "r²SCAN can choose the wrong magnetic order, or give one to a crystal that really has none."], "caution": "Some of these results are doubtful; see the notes after them.", "structure": {"cell": {"a": 15.027, "b": 6.45, "c": 7.192, "beta": 97.11}, "sites": [["Fe", "4c", 0.25, 0.25, 0], ["Th", "8f", 0.1066, 0.2221, 0.5776], ["S", "4e", 0, 0.0734, 0.25], ["S", "8f", 0.0914, 0.3729, 0.9331], ["S", "8f", 0.2211, 0.0733, 0.3103]], "relaxed_in": "r²SCAN", "starting_structure": "a calculated one from the Materials Project"}, "values": {"sites": {"Fe": {"Vzz_1e21_V_per_m2": 12.4, "asymmetry": 0.98}, "Th": {"Vzz_1e21_V_per_m2": -15.1, "asymmetry": 0.9, "isotope": "229Th", "quadrupole_coupling_size_MHz": 1136, "highest_NQR_line_MHz": 305}, "S1": {"Vzz_1e21_V_per_m2": 1.71, "asymmetry": 0.75, "Vzz_axis": "at 33° to its shortest bond (to Th)", "isotope": "33S", "quadrupole_coupling_size_MHz": 2.86, "highest_NQR_line_MHz": 1.56}, "S2": {"Vzz_1e21_V_per_m2": 3.87, "asymmetry": 0.58, "Vzz_axis": "towards a neighbouring Fe", "isotope": "33S", "quadrupole_coupling_size_MHz": 6.49, "highest_NQR_line_MHz": 3.42}, "S3": {"Vzz_1e21_V_per_m2": 4.84, "asymmetry": 0.48, "Vzz_axis": "at 25° to its shortest bond (to Fe)", "isotope": "33S", "quadrupole_coupling_size_MHz": 8.12, "highest_NQR_line_MHz": 4.22}}}, "ground_state": {"method": "r²SCAN", "program": "dft", "energy_above_hull_meV_per_atom": 20, "magnetic_order": "antiferromagnetic"}, "notes_on_the_results": {"notes": ["By Löwdin's projections, S1's p orbital along the axis of Vzz holds 1.51 electrons, and the two across it 1.55 each on average; S2's p orbital along the axis of Vzz holds 1.56 electrons, and the two across it 1.58 each on average; S3's p orbital along the axis of Vzz holds 1.58 electrons, and the two across it 1.59 each on average. These counts move charge from anions to cations, so they compare only between sites with like neighbours, and to about 0.03 electron. In our tests an imbalance of under 0.2 electron followed the gradient poorly.", "Where the asymmetry is near 1, Vzz's sign and axis say little.", "The remaining notes are on the crystal's structure and ground state.", "Without a U, the gap in r²SCAN of a compound with moments on an open d shell can be several times too narrow."]}, "run_times": {"this_property": ["r²SCAN single point with electric field gradients (16 atoms, 120 k-points, spin-polarised): 48 s on 16 vCPUs (AMD EPYC).", "r²SCAN single point (16 atoms, 120 k-points, spin-polarised): 75 s on 16 vCPUs (AMD EPYC).", "Together these used 33 vCPU-minutes."]}}